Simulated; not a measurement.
{"material": "Ba3Pt4Al4", "space_group": "Cmcm (63)", "method": "Plane-wave PAW DFT in our DFT code, on a perfect, fully ordered crystal, which may really be disordered, or stable only at another pressure or temperature. The main method, r²SCAN, relaxed it at 0 K within its space group, and searched its primitive cell for a lower electronic or magnetic state. Its Fermi surface is in r²SCAN, PBEsol, LAK (the meta-GGA of Lebeda, Aschebrock and Kümmel), HSE06 and r²SCAN with spin–orbit coupling, all from that structure and any moments, with no further search. Spin–orbit coupling is left out unless it's named. The interpolated bands were cut into sheets at a row of energies, for a thermal mean at 295 K, and Chambers's formula was summed over the electrons' semiclassical orbits on them, without magnetic breakdown. Except in any section on phonons, the scattering isn't calculated. Every state is assumed to have either the same mean free path λ or the same relaxation time, whose size then cancels from the weak-field Hall coefficient. In r²SCAN, PBEsol, LAK, HSE06 and r²SCAN with spin–orbit coupling the sheets are the program's coarser ones, since the run with the usual ones failed. The Hall tensors for assumed scattering in r²SCAN, PBEsol, LAK, HSE06 and r²SCAN with spin–orbit coupling, at 295 K, and any bands' parts of them, come instead from further runs, in which our own code summed the weak-field limit of Chambers's formula over the sheets' triangles, with no orbits. Those sheets were cut at the usual accuracy, though in PBEsol and LAK without the program's optional refinement.", "definitions": "The Hall tensor R is that of E = (R B) × J, and is negative for electrons. Its mean is a third of its trace. The Hall density is 1/|eR|, from that mean, and counts the carriers only for a single round pocket. ρλ is the resistivity times an equal path, and its mean is that of the mean conductivity. The Hall mobility is the size of the mean R over the mean resistivity, so in an anisotropic metal it mixes directions. It's left out where the anisotropy is extreme, or puts it above the mobility for every choice of axes. The ballistic conductance is per area of the named plane. x lies along a, y in the plane of a and b, and z at right angles to both.", "tests": "Our tests, as shares of a Hall tensor's largest component (or of 0.5e-10 m³/C, if that is more), for assumed scattering: in the main method, finer meshes and sheets moved about 4,000 metals' tensors at 0 K by a median 0.3%, about one in 100 by over 10%, and the worst by 56%. Our own sum over the triangles stands in for the orbits where the usual sheets failed, where ρλ differs over tenfold between directions, or where the tensors at 0 and 295 K lie very far apart. In PBEsol, VASP with BoltzTraP2 repeated 131 cells of up to 8 atoms within a median 2.5% for equal paths and 5% for equal times, though a tenth were over about 20% off, and the worst 73%. The finer settings moved the mean transverse magnetoresistance at 100 T nm by a median 0.3% of itself and up to 20%, where it's over 0.001%. HSE06's k-mesh is twice as coarse as the others', and neither it nor the phonons' meshes were tested.", "lab_check": "Our Hall coefficients missed their lab check, which was fixed beforehand for equal paths. In 15 nonmagnetic compounds at room temperature, two of them silicides and none an aluminide, the main method's differed from the measured ones by a median 59%, with one sign wrong, and 5 of 14 elements' signs were wrong too. For equal times the compounds' differed by 57%, with no sign wrong. With the phonons' own scattering they differed by 39%, with no sign wrong, in the 14 that gave a value. Most of the measurements are of films or were read off figures, and three doubtful ones were left out. Other studies of three of our worst misses, which we looked for only afterwards, differ from those used by up to tenfold and lie nearer to ours, so these figures may overstate our errors up to twofold.", "doubts": ["Some of these results are doubtful; see the notes after them."], "with_the_phonons'_scattering": "Its phonons weren't calculated, so its stability is unchecked too.", "Hall_coefficient_at_295_K_for_assumed_scattering_1e-10_m3_C": {"r²SCAN": {"equal_mean_free_paths": {"field along a": -4.47, "field along b": -8.26, "field along c": 2.07, "mean": -3.55}, "equal_relaxation_times": {"field along a": -7.78, "field along b": -10.1, "field along c": 1.69, "mean": -5.38}}, "PBEsol": {"equal_mean_free_paths": {"field along a": -4.29, "field along b": -8.98, "field along c": 2.66, "mean": -3.54}, "equal_relaxation_times": {"field along a": -8.57, "field along b": -11.1, "field along c": 3.61, "mean": -5.36}}, "LAK": {"equal_mean_free_paths": {"field along a": -4.67, "field along b": -7.72, "field along c": 2.35, "mean": -3.35}, "equal_relaxation_times": {"field along a": -8.06, "field along b": -9.53, "field along c": 1.24, "mean": -5.45}}, "HSE06": {"equal_mean_free_paths": {"field along a": -5.9, "field along b": -7.85, "field along c": 2.0, "mean": -3.92}, "equal_relaxation_times": {"field along a": -8.4, "field along b": -10.0, "field along c": 1.35, "mean": -5.7}}, "r²SCAN with spin–orbit coupling": {"equal_mean_free_paths": {"field along a": -9.02, "field along b": -8.23, "field along c": 7.96, "mean": -3.1}, "equal_relaxation_times": {"field along a": -13.7, "field along b": -11.3, "field along c": 5.09, "mean": -6.63}}}, "its_mean_for_equal_paths": {"sign": "All 5 methods with a value have it negative, though they share that assumption.", "range_across_methods_1e-10_m3_C": 0.82, "as_percent_of_their_mean_size": 23.0}, "from_that_mean": {"r²SCAN": {"sign": "as of electrons", "Hall_density_1e22_per_cm3": 1.76, "Hall_density_per_atom": 0.42, "Hall_mobility_for_each_nm_of_path_cm2_V_s": 1.26}, "PBEsol": {"sign": "as of electrons", "Hall_density_1e22_per_cm3": 1.77, "Hall_density_per_atom": 0.422, "Hall_mobility_for_each_nm_of_path_cm2_V_s": 1.28}, "LAK": {"sign": "as of electrons", "Hall_density_1e22_per_cm3": 1.87, "Hall_density_per_atom": 0.446, "Hall_mobility_for_each_nm_of_path_cm2_V_s": 1.19}, "HSE06": {"sign": "as of electrons", "Hall_density_1e22_per_cm3": 1.59, "Hall_density_per_atom": 0.381, "Hall_mobility_for_each_nm_of_path_cm2_V_s": 1.36}, "r²SCAN with spin–orbit coupling": {"sign": "as of electrons", "Hall_density_1e22_per_cm3": 2.02, "Hall_density_per_atom": 0.482, "Hall_mobility_for_each_nm_of_path_cm2_V_s": 0.857}}, "by_band_in_r²SCAN_for_equal_paths": {"about": "The bands near the Fermi level, upwards in energy, but for those with next to no part. Two that a screw axis sticks together on a face of the zone count as one.", "bands": [{"percent_of_the_conductivity": 0.0, "part_of_the_mean_Hall_coefficient_1e-10_m3_C": 0.018}, {"percent_of_the_conductivity": 42.3, "part_of_the_mean_Hall_coefficient_1e-10_m3_C": 6.15}, {"percent_of_the_conductivity": 57.5, "part_of_the_mean_Hall_coefficient_1e-10_m3_C": -9.44}, {"percent_of_the_conductivity": 0.2, "part_of_the_mean_Hall_coefficient_1e-10_m3_C": -0.286}]}, "magnetoresistance": {"about": "The rise of the resistivity in a field, in % and to no finer than 0.001, for equal paths. It depends only on the field times the path. A mean is over fields and currents along x, y and z. These values have no lab check.", "transverse_mean": {"r²SCAN": {"100 T nm": 4.6, "1000 T nm": 81.0}, "PBEsol": {"100 T nm": 4.8, "1000 T nm": 86.0}, "LAK": {"100 T nm": 4.5, "1000 T nm": 78.0}, "HSE06": {"100 T nm": 4.2, "1000 T nm": 78.0}, "r²SCAN with spin–orbit coupling": {"100 T nm": 3.5, "1000 T nm": 65.0}}, "longitudinal_mean": {"r²SCAN": {"100 T nm": 2.1, "1000 T nm": 28.0}, "PBEsol": {"100 T nm": 2.3, "1000 T nm": 30.0}, "LAK": {"100 T nm": 2.1, "1000 T nm": 28.0}, "HSE06": {"100 T nm": 1.8, "1000 T nm": 26.0}, "r²SCAN with spin–orbit coupling": {"100 T nm": 1.3, "1000 T nm": 19.0}}, "in_r²SCAN_at_100_T_nm": {"field along x": {"current along x": 1.9, "current along y": 4.7, "current along z": 4.5}, "field along y": {"current along x": 3.5, "current along y": 2.9, "current along z": 6.5}, "field along z": {"current along x": 2.9, "current along y": 5.4, "current along z": 1.6}}}, "Fermi_surface": {"r²SCAN": {"rho_lambda_1e-16_ohm_m2": {"along a": 26.4, "along b": 36.3, "along c": 24.2, "mean": 28.1}, "mean_speed_1e5_m_s": 3.95, "ballistic_conductance_1e15_S_m2": {"(001)": 0.286, "(100)": 0.271, "(010)": 0.217, "(110)": 0.247, "(101)": 0.285, "(011)": 0.254, "(111)": 0.261}}, "PBEsol": {"rho_lambda_1e-16_ohm_m2": {"along a": 25.8, "along b": 36.4, "along c": 23.5, "mean": 27.6}, "mean_speed_1e5_m_s": 3.66, "ballistic_conductance_1e15_S_m2": {"(001)": 0.295, "(100)": 0.276, "(010)": 0.218, "(110)": 0.25, "(101)": 0.29, "(011)": 0.258, "(111)": 0.264}}, "LAK": {"rho_lambda_1e-16_ohm_m2": {"along a": 26.5, "along b": 35.7, "along c": 24.5, "mean": 28.2}, "mean_speed_1e5_m_s": 4.04, "ballistic_conductance_1e15_S_m2": {"(001)": 0.283, "(100)": 0.269, "(010)": 0.218, "(110)": 0.248, "(101)": 0.283, "(011)": 0.254, "(111)": 0.261}}, "HSE06": {"rho_lambda_1e-16_ohm_m2": {"along a": 27.7, "along b": 36.2, "along c": 24.8, "mean": 28.8}, "mean_speed_1e5_m_s": 4.58, "ballistic_conductance_1e15_S_m2": {"(001)": 0.279, "(100)": 0.259, "(010)": 0.214, "(110)": 0.241, "(101)": 0.276, "(011)": 0.251, "(111)": 0.255}}, "r²SCAN with spin–orbit coupling": {"rho_lambda_1e-16_ohm_m2": {"along a": 30.8, "along b": 46.5, "along c": 34.3, "mean": 36.1}, "mean_speed_1e5_m_s": 3.32, "ballistic_conductance_1e15_S_m2": {"(001)": 0.211, "(100)": 0.22, "(010)": 0.164, "(110)": 0.202, "(101)": 0.222, "(011)": 0.19, "(111)": 0.206}}}, "at_0_K": {"Hall_coefficient_1e-10_m3_C": {"r²SCAN": {"equal_mean_free_paths": {"field along a": -6.04, "field along b": -9.03, "field along c": -0.117, "mean": -5.06}, "equal_relaxation_times": {"field along a": -7.1, "field along b": -9.56, "field along c": 1.22, "mean": -5.15}}}, "largest_change_of_a_component_with_finer_meshes_and_sheets_in_r²SCAN": {"equal_mean_free_paths": {"1e-10_m3_C": 0.017, "percent_of_the_largest_component": 0.2}, "equal_relaxation_times": {"1e-10_m3_C": 0.017, "percent_of_the_largest_component": 0.2}}}, "copper_calculated_likewise": {"Hall_coefficient_at_295_K_1e-10_m3_C": {"with_the_phonons'_scattering": {"r²SCAN": -0.399, "PBEsol": -0.389, "RPBE": -0.477}, "equal_mean_free_paths": {"r²SCAN": -0.357, "PBEsol": -0.358, "LAK": -0.35, "HSE06": -0.375}, "equal_relaxation_times": {"r²SCAN": -0.452, "PBEsol": -0.453, "LAK": -0.444, "HSE06": -0.472}}, "transverse_magnetoresistance_at_100_T_nm_percent": {"r²SCAN": 0.027, "PBEsol": 0.027, "LAK": 0.027, "HSE06": 0.028}}, "structure_in_r²SCAN": {"conventional_cell": {"lengths_A": [10.7036, 8.1848, 12.0049], "angles_deg": [90.0, 90.0, 90.0]}, "primitive_vectors_A": [[5.3518, -4.0924, 0.0], [5.3518, 4.0924, 0.0], [0.0, 0.0, 12.0049]], "fractional_sites": [["Ba", 0.9903, 0.0097, 0.25], ["Ba", 0.0097, 0.9903, 0.75], ["Ba", 0.2195, 0.2195, 0.0], ["Ba", 0.7805, 0.7805, 0.5], ["Ba", 0.7805, 0.7805, 0.0], ["Ba", 0.2195, 0.2195, 0.5], ["Pt", 0.6897, 0.3103, 0.5735], ["Pt", 0.3103, 0.6897, 0.0735], ["Pt", 0.6897, 0.3103, 0.9265], ["Pt", 0.3103, 0.6897, 0.4265], ["Pt", 0.8556, 0.5219, 0.25], ["Pt", 0.1444, 0.4781, 0.75], ["Pt", 0.4781, 0.1444, 0.25], ["Pt", 0.5219, 0.8556, 0.75], ["Al", 0.6139, 0.3861, 0.1269], ["Al", 0.3861, 0.6139, 0.6269], ["Al", 0.6139, 0.3861, 0.3731], ["Al", 0.3861, 0.6139, 0.8731], ["Al", 0.499, 0.7673, 0.25], ["Al", 0.501, 0.2327, 0.75], ["Al", 0.2327, 0.501, 0.25], ["Al", 0.7673, 0.499, 0.75]]}, "notes_on_the_results": {"doubts": ["In HSE06 the program warned of a possible lower state, with a gap or unpaired spins, though true metals can get that warning too. None was searched for.", "In r²SCAN its bands' parts of the mean Hall coefficient for equal paths nearly cancel, so unequal scattering could change even its sign."]}, "run_times": ["r²SCAN relaxation of the crystal, with a search for lower electronic states, in our DFT code (22 atoms): 619 s on 32 vCPUs (Intel Xeon).", "r²SCAN Fermi sheets at 295 K, with their orbits in a magnetic field, in our DFT code, in which at least one calculation stopped for want of memory: 222 s on 16 vCPUs (AMD EPYC).", "r²SCAN Fermi sheets at 295 K, with their orbits in a magnetic field, in our DFT code (22 atoms): 157 s on 16 vCPUs (AMD EPYC).", "r²SCAN Fermi sheets at 0 K, with their orbits in a magnetic field, in our DFT code, 2 runs (22 atoms): 164 to 231 s each on 16 vCPUs (Intel Xeon).", "PBEsol Fermi sheets at 295 K, with their orbits in a magnetic field, in our DFT code, in which at least one calculation stopped for want of memory: 371 s on 16 vCPUs (Intel Xeon).", "PBEsol Fermi sheets at 295 K, with their orbits in a magnetic field, in our DFT code (22 atoms): 261 s on 16 vCPUs (Intel Xeon).", "LAK Fermi sheets at 295 K, with their orbits in a magnetic field, in our DFT code, in which at least one calculation stopped for want of memory: 262 s on 16 vCPUs (Intel Xeon).", "LAK Fermi sheets at 295 K, with their orbits in a magnetic field, in our DFT code (22 atoms): 90 s on 16 vCPUs (AMD EPYC).", "HSE06 Fermi sheets at 295 K, with their orbits in a magnetic field, in our DFT code, in which at least one calculation stopped for want of memory: 1,104 s on 16 vCPUs (Intel Xeon).", "HSE06 Fermi sheets at 295 K, with their orbits in a magnetic field, in our DFT code (22 atoms): 175 s on 16 vCPUs (Intel Xeon).", "r²SCAN with spin–orbit coupling Fermi sheets at 295 K, with their orbits in a magnetic field, in our DFT code, in which at least one calculation stopped for want of memory: 637 s on 16 vCPUs (AMD EPYC).", "r²SCAN with spin–orbit coupling Fermi sheets at 295 K, with their orbits in a magnetic field, in our DFT code (22 atoms): 643 s on 16 vCPUs (Intel Xeon).", "r²SCAN Fermi sheets at 295 K, for the sum over their triangles, in our DFT code (22 atoms): 1,387 s on 16 vCPUs (Intel Xeon).", "PBEsol Fermi sheets at 295 K, for the sum over their triangles, in our DFT code (22 atoms): 206 s on 16 vCPUs (Intel Xeon).", "LAK Fermi sheets at 295 K, for the sum over their triangles, in our DFT code (22 atoms): 137 s on 16 vCPUs (AMD EPYC).", "HSE06 Fermi sheets at 295 K, for the sum over their triangles, in our DFT code, 2 runs (22 atoms): 243 to 804 s each on 16 vCPUs (AMD EPYC, Intel Xeon).", "r²SCAN with spin–orbit coupling Fermi sheets at 295 K, for the sum over their triangles, in our DFT code (22 atoms): 614 s on 16 vCPUs (Intel Xeon).", "r²SCAN with spin–orbit coupling Fermi sheets at 295 K, for the sum over their triangles, in our DFT code, in which at least one calculation stopped for want of memory (22 atoms): 663 s on 16 vCPUs (Intel Xeon).", "r²SCAN with spin–orbit coupling Fermi sheets at 295 K, for the sum over their triangles, in our DFT code (22 atoms): 2,183 s on 32 vCPUs (Intel Xeon)."]}